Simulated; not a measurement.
{"formula": "RhPd2Al4", "space_group": "Cmmm", "property": "Bader charges", "method": {"name": "r²SCAN, with Bader's analysis of the density", "program": "our DFT code", "known_error": "In our tests on over 100 crystals, our DFT code's and VASP's mean charges of an element differed by 0.01 e in the median, and by about 0.3 e at most, in perchlorates, where our DFT code's match a calculation with all the electrons."}, "notes": ["A Bader charge is not an oxidation state: in a salt it's usually smaller, and in an alloy it also counts how the atoms share the space.", "Our own script averages the atoms' charges, and gives any maximum of the density on a bond between two like atoms of a non-metal or metalloid to those atoms.", "Electrons between the atoms, as in an electride, count as an atom's unless the density has a maximum there."], "values": {"mean_charges_e": {"Rh": -2.7, "Pd": -2.26, "Al": 1.8}, "mean_basin_volumes_Å3": {"Rh": 27.2, "Pd": 24.7, "Al": 7.4}}, "structure": {"cell": {"a": 6.003, "b": 8.42, "c": 4.203}, "sites": [["Rh", "2a", 0, 0, 0], ["Pd", "4j", 0, 0.2413, 0.5], ["Al", "4e", 0.25, 0.25, 0], ["Al", "4h", 0.2677, 0, 0.5]], "relaxed_in": "r²SCAN", "starting_structure": "a calculated one from the Alexandria database"}, "ground_state": {"method": "r²SCAN", "program": "our DFT code", "energy_above_hull_meV_per_atom": 56, "magnetic_order": "none"}, "run_times": {"this_property": ["Our DFT code, r²SCAN single point with Bader charges (7 atoms, 768 k-points): 27 s on 4 vCPUs (AMD EPYC)."]}}